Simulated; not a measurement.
{"formula": "ScZr2Se", "space_group": "Cmcm", "property": "electric field gradients and quadrupole couplings", "method": {"name": "r²SCAN", "program": "dft", "known_error": "In our tests on 74 crystals, none a known magnet or with a U, 83 quadrupole couplings lay typically 10% from the measured ones, but small ones can be far off, and in four salts with nearly degenerate d orbitals Fe's Mössbauer splittings were mostly 1.6 to 3 times too large."}, "notes": ["The gradients are for atoms at rest. Vzz is the tensor's principal value of largest size. A coupling is the size of eQVzz/h, for the isotope's tabulated quadrupole moment Q (Stone, IAEA, INDC(NDS)-0833, 2021).", "The gradients are those of the magnetic state, whose order, uneven filling of the orbitals or slight distortion can give a site a gradient or an asymmetry that the structure's symmetry forbids. Where it makes a site's atoms differ, the largest is given. An NQR line leaves out the hyperfine field of that order, which would split it."], "caution": "Some of these results are doubtful; see the notes after them.", "structure": {"cell": {"a": 3.514, "b": 10.597, "c": 9.043}, "sites": [["Sc", "4c", 0, 0.0638, 0.25], ["Zr", "8f", 0, 0.3662, 0.0388], ["Se", "4c", 0, 0.7727, 0.25]], "relaxed_in": "r²SCAN", "starting_structure": "a calculated one from the Alexandria database"}, "values": {"sites": {"Sc": {"Vzz_1e21_V_per_m2": 4.79, "asymmetry": 0.29, "Vzz_axis": "along b (towards a neighbouring Se)", "isotope": "45Sc", "quadrupole_coupling_size_MHz": 25.5, "highest_NQR_line_MHz": 5.41}, "Zr": {"Vzz_1e21_V_per_m2": -2.75, "asymmetry": 0.61, "isotope": "91Zr", "quadrupole_coupling_size_MHz": 11.7, "highest_NQR_line_MHz": 3.31}, "Se": {"Vzz_1e21_V_per_m2": -8.27, "asymmetry": 0.16}}}, "ground_state": {"method": "r²SCAN", "program": "dft", "energy_above_hull_meV_per_atom": 103, "magnetic_order": "antiferromagnetic", "kind_of_order_is_decided_in_this_method": false}, "notes_on_the_results": {"notes": ["At Zr and Se, a coarser mesh of k-points may change the gradient by up to a quarter, or by 0.04 × 10²¹ V/m² where it is small.", "The remaining notes are on the crystal's structure and ground state.", "The magnetic order is undecided, since the lowest states are too close to rank with confidence. Only some starts reach its moments, and DFT often gives such a metal moments that the real one lacks, so this one's may not be real."]}, "run_times": {"this_property": ["r²SCAN single point with electric field gradients, 2 runs (16 atoms, spin-polarised): 36 s (264 k-points) and 98 s (540 k-points) on 16 vCPUs (AMD EPYC)."]}}